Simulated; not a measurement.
{"fragment": "Ru(tmm)(CO)3", "formula": "RuC7H6O3", "covered_by": "NH*, 12 in the cell, or 7.5 a nm²", "abbreviations": {"tmm": "trimethylenemethane, C4H6"}, "face": "Ru(0001)", "about": "Part of a network of reactions for the thermal atomic layer deposition of Ru on itself. The slab was cut from the crystal at rev-vdW-DF2's lattice (a = 2.711, c = 4.276 Å), and is 6.4 Å thick, with its lowest 50% of atoms held. In rev-vdW-DF2's tests of this slab with Cl, CO and an adatom, a finer k-mesh than the energies' moved an energy of adsorption by up to 0.01 eV (0.5%), a wider cell (where the site was the same) by 0.01 eV (0.6%), and more held layers by 0.07 eV (3.3%), where the percentages are of those energies' mean size.", "method": "Plane-wave PAW DFT in our DFT code. rev-vdW-DF2 made the structures and vibrations, from starts that learned potentials proposed, and r²SCAN+rVV10, optB88-vdW and RPBE are single points on those structures. optB88-vdW is close kin to rev-vdW-DF2, so their agreement shows little. RPBE has no dispersion, so it binds large fragments too weakly, to the slab and to each other. A star marks what is adsorbed. Energies are electronic, with no zero-point energy unless they say so. PET-MAD ran with D3 dispersion. The slab is Ru100, with its lowest 50 atoms held, in a cell of 1.59 nm² by 27.5 Å, with a dipole correction. Its k-mesh is 2×2 shifted for structures and 3×3 shifted for energies, which are extrapolated from a Gaussian smearing of 0.2 eV. Each energy had a search for lower electronic states. rev-vdW-DF2's also tested for a magnet, and the other methods have spin only where it found one. In a bond or a structure the slab's atoms are marked (s) and the layer's (l), and z is from the slab's highest atom under the layer alone. Atoms count as bonded within 1.22 times the sum of their covalent radii plus 0.1 Å, and hollows of different stacking aren't told apart. Wavenumbers are with the slab held still, so by the reduced mass the stretch of a bond to one of its atoms is too low, by up to about half where that atom is much the lighter. The layer is held still too, so the stretch of a heavy atom's bond to one of its light atoms can be several times too low. The layer's copies are spectators, and whatever the equation names is added to them. Every structure has that same count, which stay whole on the slab but are arranged anew, and its energy is taken against the layer alone, as its own search arranged it, which needn't be the lowest way. What is added can squeeze the spectators into the rest of a small cell, which can cost more than on a wide face at this coverage. Only a metal atom that is added, bare or in a complex, may bond to spectators, and not if one of its ligands is their like. Any other bond to one counts as another species, and so as another step. Whether such a layer would form, or last at a process's temperature, isn't tested here.", "the_layer_alone_in_rev-vdW-DF2": {"copies_by_their_bonds": {"N to 3 Ru": 12}}, "known_errors": ["Against 9 binding energies of H, O and small molecules on Ru, Rh and Ir, derived from measurements, the mean absolute error was 0.33 eV (29% of the mean size) in rev-vdW-DF2, 0.49 (43%) in r²SCAN+rVV10, 0.33 (29%) in optB88-vdW and 0.29 (25%) in RPBE. In rev-vdW-DF2, all of them were too strong. RPBE's error is mostly that of NH₃ and two alkanes, which it binds too weakly or not at all. In rev-vdW-DF2, 7 differences between them of over 0.2 eV (0.61 on average) were 25% off, and 100% had the right sign. So rev-vdW-DF2 missed our pass mark (0.2 eV and 25%, with differences under 50% off and 85% right in sign). Trends between faces are barely tested. No measured case had a halogen, a precursor or a large ligand, or was on Mo or a compound.", "In all 26 whole reactions that were checked against tabulated enthalpies (of metal halides, carbonyls and RuO₄), all four methods put the way from the gaseous precursor to the film too far uphill, by a mean 1.6 to 1.9 eV a molecule (47% to 57% of the mean size). Their spread doesn't show this error, and how it's shared among the steps is unknown.", "That check is of clean faces. Among spectators only two values were checked, water's binding among O on Ru and CO's barrier to burning among O on Rh (with 0.44 of a layer, against the measured 0.5), and the mean absolute error was 0.18 eV (20% of the mean size) in rev-vdW-DF2, 0.33 (37%) in r²SCAN+rVV10, 0.18 (21%) in optB88-vdW and 0.27 (30%) in RPBE. These are too few for a pass.", "A lower arrangement may exist. A fragment that is no step's reactant has seldom had such a start.", "Of 161 random states and tops on covered faces, a search twice as long from another seed found one lower by over 0.1 eV for 29 (18%), by 1.12 eV at most, and only a higher one for 25. It found one for 1 of the 2 that had none.", "In 14 random cases with no spin in the narrower cells, VASP's r²SCAN+rVV10 gave the saddles' heights over their two ends within 0.008 eV of this program's on average (1.0% of their mean size), and 0.04 eV at worst."], "search": "The learned potential PET-MAD relaxed 56 starts, and then 48 changes to the lowest. The starts brought the free molecule down onto the layer or into a hole in it, or took its poses from the clean face, so a lower form may lie behind a barrier. Some were set aside, as it broke up (1 start). Another learned potential relaxed the lowest again. DFT relaxed 6 of the proposed structures. The given state is from one that was taken from the path of a step.", "reaction": "Ru(tmm)(CO)3(g) → Ru(tmm)(CO)3*", "its_energy_eV": {"covered": {"rev-vdW-DF2": -2.65, "r²SCAN+rVV10": -3.32, "optB88-vdW": -2.39, "RPBE": 0.32, "range": "3.64 eV, 168% of their mean size (0.93 eV without RPBE)", "signs": "differ, but only by RPBE's"}, "clean": {"rev-vdW-DF2": -3.4, "r²SCAN+rVV10": -4.0, "optB88-vdW": -3.22, "RPBE": -1.07}}, "rise_from_the_clean_face_eV": {"rev-vdW-DF2": 0.75, "r²SCAN+rVV10": 0.68, "optB88-vdW": 0.82, "RPBE": 1.39, "range": "0.71 eV, 78% of their mean size (0.14 eV without RPBE)", "signs": "agree"}, "entrance": "PET-MAD pressed the molecule through the layer onto the slab and lifted it off in several ways, and DFT relaxed only the highest point of the lowest one or two, with the height of its centre held and springs that keep its bonds from stretching far, which can raise it. A point whose layer then moved by over 0.8 Å is passed over, so the easiest way in may be lower. It lay 4.4 Å from the slab, and at -0.22 eV against the free molecule in rev-vdW-DF2. So no clear barrier over the gas was seen, but the potential may hide one further in.", "in_rev-vdW-DF2": {"bonded": "Ru to 3 Ru; C to 2 Ru; H to 1 Ru; C to 3 Ru (×2); O to 1 Ru (×2)", "bonded_on_the_clean_face": "Ru to 3 Ru; C to 3 Ru; H to 1 Ru; C to 1 Ru (×2)", "bonds_to_the_slab_Å": {"Ru1–Ru(s)": [2.74, 2.78, 2.82], "C9–Ru(s)": [2.22, 2.33], "H11–Ru(s)": [1.89], "C14–Ru(s)": [2.12, 2.18, 2.28], "O15–Ru(s)": [2.17], "C16–Ru(s)": [2.1, 2.25, 2.38], "O17–Ru(s)": [2.17]}, "own_bonds_Å": {"Ru1–C2": 2.29, "Ru1–C5": 2.2, "C2–C5": 1.41, "Ru1–C6": 2.26, "C5–C6": 1.44, "C5–C9": 1.5, "C9–H11": 1.16, "Ru1–C12": 1.89, "C12–O13": 1.16, "Ru1–C14": 2.04, "C14–O15": 1.26, "Ru1–C16": 1.97, "C16–O17": 1.25}, "bader_charge_e": -1.4, "bader_charges_e": {"Ru1": 0.67, "C2": -0.12, "C5": -0.06, "C6": -0.16, "C9": -0.22, "C12": 0.92, "O13": -1.14, "C14": 0.36, "O15": -1.09, "C16": 0.42, "O17": -1.07}, "work_function_eV": {"the_layer_alone": 3.21, "with_it": 3.6}, "wavenumbers_cm-1": "52 60 95 106 129 144 168 197 204 226 287 310 323 341 363 374 395 402 418 430 469 480 491 505 545 586 608 659 744 794 854 866 914 955 1012 1064 1190 1290 1329 1373 1422 1435 1440 1466 1942 2325 2871 3018 3025 3105 3118", "to_the_nearest_spectators_Å": ["H11–N(l) 2.58", "C14–N(l) 2.69", "H8–H(l) 2.73"], "structure_Å": "Ru1 0.00 0.00 2.29; C2 1.76 1.05 3.31; H3 1.77 0.70 4.35; H4 2.71 1.00 2.77; C5 0.78 1.97 2.88; C6 -0.52 1.85 3.48; H7 -0.60 1.57 4.53; H8 -1.31 2.49 3.09; C9 1.01 3.01 1.82; H10 1.45 3.90 2.30; H11 -0.06 3.42 1.64; C12 -0.25 -1.03 3.86; O13 -0.38 -1.74 4.76; C14 -1.67 -0.89 1.52; O15 -2.68 -1.49 1.99; C16 1.44 -1.09 1.51; O17 2.40 -1.73 2.00; Ru(s) -1.57 0.60 0.02; Ru(s) -0.21 -1.73 0.13; Ru(s) 1.11 0.58 -0.14; Ru(s) -0.18 2.93 -0.18; Ru(s) 2.36 2.91 0.05; Ru(s) -2.98 -1.73 -0.15; Ru(s) 2.51 -1.79 -0.16; N(l) -0.21 5.96 1.23; N(l) -3.00 1.40 1.12; H(l) -2.95 4.54 2.33"}, "doubts": ["Some of these results are doubtful; see the notes after them."], "notes_on_the_results": {"doubts": ["In rev-vdW-DF2 1 of 5 starts of Ru(tmm)(CO)3* on the clean face didn't stay as they were. The lowest of those became Ru(tmm)(CO)2* + CO*, 0.20 eV below the given state, which may be short-lived."]}, "run_times": ["a search for a fragment's layers with the learned potential PET-MAD (162 atoms): 2,599 s on 16 vCPUs (AMD EPYC).", "anneals by molecular dynamics, and relaxations with a learned potential, and not DFT (124 atoms): 93 s on one shared H100.", "relaxations with a learned potential, and not DFT, 2 runs (124 to 141 atoms): 1 to 2 s each on one shared H100.", "rev-vdW-DF2 relaxation of a slab in our DFT code, 10 runs (124 to 141 atoms): 105 to 1,049 s each on 16 vCPUs (AMD EPYC, Intel Xeon).", "rev-vdW-DF2 single point on a slab in our DFT code, with a search for lower electronic states, 4 runs (124 atoms): 66 to 900 s each on 16 vCPUs (AMD EPYC).", "a search for a fragment's poses with the learned potential PET-MAD (117 atoms): 906 s on 16 vCPUs (AMD EPYC).", "a search for a fragment's poses among spectators with the learned potential PET-MAD (141 atoms): 1,726 s on 16 vCPUs (Intel Xeon).", "r²SCAN+rVV10 single point on a slab in our DFT code, with a search for lower electronic states, 4 runs (124 to 141 atoms): 358 to 1,520 s each on 16 vCPUs (AMD EPYC, Intel Xeon).", "optB88-vdW single point on a slab in our DFT code, with a search for lower electronic states, 4 runs (124 to 141 atoms): 111 to 343 s each on 16 vCPUs (AMD EPYC, Intel Xeon).", "RPBE single point on a slab in our DFT code, with a search for lower electronic states, 4 runs (124 to 141 atoms): 78 to 165 s each on 16 vCPUs (AMD EPYC).", "a run of our DFT code that needed more memory, 3 runs (124 to 141 atoms): 325 to 1,824 s each on 16 vCPUs (AMD EPYC, Intel Xeon).", "rev-vdW-DF2 single point on a slab in our DFT code, with a search for lower electronic states, 3 runs (124 to 141 atoms): 609 to 1,687 s each on 32 vCPUs (AMD EPYC, Intel Xeon).", "rev-vdW-DF2 force constants of an adsorbate by finite differences in our DFT code, 3 runs (141 atoms): 1,605 to 6,334 s each on 16 vCPUs (AMD EPYC, Intel Xeon).", "rev-vdW-DF2 relaxation with a molecule's height held in our DFT code, with the learned potential PET-MAD choosing the steps, 2 runs (141 atoms): 347 to 628 s each on 16 vCPUs (AMD EPYC)."]}